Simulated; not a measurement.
{"formula": "Sc4SbS2", "space_group": "Cmcm", "property": "relaxed structure and formation energy", "method": {"name": "r²SCAN", "program": "dft", "known_error": "On compounds other than oxides and halides in our tests, it missed measured formation enthalpies by 0.06 eV per atom and volumes by 1.6% on average. Its competing phases and elements may have used any of our builds. Put on one zero, their energies agreed within 0.13 meV per atom in nine of ten, but about one magnetic run in fifty ended in another state."}, "notes": ["A learned potential took the relaxation's first steps, and DFT finished it. No distortion of lower symmetry was looked for, except any that an order of spins or orbitals brings, so the crystal may be unstable against one.", "The values with spin–orbit coupling rest on a further run, with no atom moved. All the others leave it out.", "The hull is built from a list of measured and predicted phases of these elements, in the same method. Most of those were relaxed by a learned potential and then loosely by DFT, which in a few left the potential's cell as it was.", "In our tests the cohesive energies of 22 transition metals missed by 0.4 eV per atom on average, and a compound carries its elements' errors in proportion.", "The states at the Fermi level are averaged over about 0.1 eV.", "A label such as Sc1 counts that element's sites, in the structure's order.", "The formation energy is relative to hcp Sc (ferromagnetic in r²SCAN, unlike the real metal; the moments lower that metal by about 40 meV per Sc atom), rhombohedral Sb and orthorhombic S₈.", "Our list of phases has no other structure of this formula, so none was compared."], "values": {"formation_energy_eV_per_atom": -1.583, "energy_above_hull_meV_per_atom": 16, "cohesive_energy_eV_per_atom": 5.09, "band_gap_eV": 0.0, "states_at_fermi_level_per_eV_per_atom": 0.37, "unenhanced_sommerfeld_coefficient_mJ_per_K2_per_mol_of_atoms": 0.88, "density_g_per_cm3": 4.25, "volume_Å3_per_atom": 20.41, "magnetic_order": "none", "formation_energy_with_spin_orbit_eV_per_atom": -1.583, "band_gap_with_spin_orbit_eV": 0.0, "states_at_fermi_level_with_spin_orbit_per_eV_per_atom": 0.37, "dimensions_of_bonding": 3, "is_polar": false, "nearest_neighbours_Å": {"Sc–S": 2.49, "Sc–Sb": 2.88}, "neighbours": {"Sc1": "4 S at 2.60 Å, 2 Sb at 3.36 Å and 2 Sc at 3.50 Å [ScS₄ square, angles 86 to 94°]", "Sc2": "2 S at 2.49 Å (144° apart), 2 Sb at 2.88 Å and 4 Sc at 3.44 Å", "Sc3": "3 S (1 at 2.50 and 2 at 2.58 Å), 2 Sb at 2.97 Å and 6 Sc at 3.30 to 3.50 Å", "Sb": "8 Sc (2 at 2.88, 4 at 2.97 and 2 at 3.36 Å)", "S": "6 Sc at 2.49 to 2.60 Å [SSc₆ octahedron, angles 85 to 96°]"}, "shortest_distances_of_other_pairs_Å": {"Sb–Sb": 3.81}, "lowest_mixture_of_other_formulas": [{"formula": "ScS", "space_group": "P6_3/mmc", "share_of_atoms": 0.571, "formation_energy_eV_per_atom": -2.123, "structure_is_by_analogy": true}, {"formula": "Sc2Sb", "space_group": "P4/nmm", "share_of_atoms": 0.429, "formation_energy_eV_per_atom": -0.899, "structure_is_from": "the Materials Project"}], "energy_above_that_mixture_meV_per_atom": 16}, "structure": {"cell": {"a": 3.814, "b": 12.123, "c": 12.359}, "sites": [["Sc", "4a", 0, 0, 0], ["Sc", "4c", 0, 0.4298, 0.25], ["Sc", "8f", 0, 0.2629, 0.6164], ["Sb", "4c", 0, 0.1079, 0.25], ["S", "8f", 0, 0.367, 0.0582]], "relaxed_in": "r²SCAN", "before_relaxation": {"source": "a calculated one from the Open Quantum Materials Database", "space_group": "Cmcm", "cell": {"a": 3.821, "b": 12.114, "c": 12.379}, "sites": [["Sc", "4a", 0, 0, 0], ["Sc", "4c", 0, 0.4293, 0.25], ["Sc", "8f", 0, 0.2629, 0.6162], ["Sb", "4c", 0, 0.1079, 0.25], ["S", "8f", 0, 0.367, 0.0583]]}}, "notes_on_the_results": {"notes": ["Through its 4 S, Sc1 shares edges with 4 Sc, and corners with 12 Sc (Sc–S–Sc 94 to 179°). Through its 2 S, Sc2 shares corners with 10 Sc (Sc–S–Sc 85 to 167°). Through its 3 S, Sc3 shares edges with 3 Sc, and corners with 9 Sc (Sc–S–Sc 85 to 179°). That count leaves out Sb.", "The relaxed crystal is itself among the listed phases, one from OQMD.", "No lower state came from starting with parallel spins."]}, "run_times": {"relaxation_and_ground_state": ["The learned potential PET-MAD, first guess at the structure, which DFT may not use (14 atoms): 11 s on 4 vCPUs (Intel Xeon).", "r²SCAN single point, 5 runs (14 atoms): from 16 s (108 k-points, light settings) to 22 s (324 k-points) on 4 vCPUs, summing to 94 s.", "r²SCAN relaxation (14 atoms, 180 k-points, 5 steps): 40 s on 4 vCPUs (Intel Xeon 6975P-C).", "r²SCAN single point with band energies (14 atoms, 180 k-points, bands at 147 k-points): 29 s on 4 vCPUs (AMD EPYC 9R45).", "r²SCAN single point with density of states (14 atoms, 96 k-points, 768-point k-mesh for the density of states): 26 s on 4 vCPUs (AMD EPYC 9R45).", "r²SCAN+SOC single point with density of states (14 atoms, 96 k-points, 768-point k-mesh for the density of states): 2.0 min on 16 vCPUs (AMD EPYC).", "Together these used 46 vCPU-minutes."]}}